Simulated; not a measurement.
{"material": "PtSeTe on MoSeS", "family": "stacked monolayers of transition-metal dichalcogenides", "design": {"first": "MoSeS", "second": "PtSeTe"}, "what": "The band offsets of one monolayer on another. The barrier for an electron is the second sheet's conduction edge less the first's, and for a hole the first's valence edge less the second's. Where a sheet's two faces are of different elements, the one named last faces the other sheet. A polar sheet's free structure may be given either way up. No sheet's stability was tested. Structures are Cartesian, in Å.", "method": "Each free sheet is relaxed in r²SCAN+rVV10 within its structure type, after a rough relaxation in PBEsol. Its band edges against the vacuum are HSE06's, with r²SCAN's shift by spin–orbit coupling. A slightly strained common cell, relaxed in r²SCAN+rVV10, adds the dipole that joining makes. It stands for a twisted or incommensurate stack, on which the spacing and binding depend. The sheets' mixing of states and screening of each other are left out, as are excitons, and an alloy is one ordered cell. All is in VASP, without spin polarisation.", "check_against_measurements": {"summary": "Five measured barriers for electrons, all between dichalcogenides of Mo, W or Pt, were missed by 0.07 eV on average, and the difference between two that share a sheet by 0.13 eV, against 0.29 for predicting no change. Three are differences of excitons' energies that neglect their binding, so are probably too small (Baranowski 2017, Catanzaro 2023, Zhao 2024), one is converted from a valence offset (Li 2021, with Goryca 2019's gaps), and the only one from tunnelling spectra was missed by 0.26 eV (Zhang 2025). No polar sheet, no sheet of Zr, Hf or Pd, and no gap or binding energy was checked.", "properties": {"barrier for electrons": {"bar": "missed, with only five measured junctions and four independent changes, where it asks for six of each (their error in a change was 0.13 eV, against 0.29 for predicting none)", "least_change_taken_as_resolved": "0.3 eV"}}, "failed": {"barrier for holes": "an error in a change of 1.12 eV, against a bar of 0.35 and 1.07 for predicting no change, mostly through three doubtful measurements among nine"}}, "first": {"name": "MoSeS", "formula": "MoSeS", "structure_type": "trigonal prisms, like MoS₂", "edges_against_the_facing_vacuum_eV": {"r2SCAN": {"valence": -6.197, "conduction": -4.538}, "HSE06": {"valence": -6.444, "conduction": -4.41}, "HSE06_with_spin_orbit_shift": {"valence": -6.354, "conduction": -4.416}}, "edges_in_this_cell's_zone": ["K", "K"], "gap_eV": 1.938, "least_direct_gap_eV": 1.938, "vacuum_rise_from_far_to_facing_side_eV": 0.748, "before_relaxing": {"symbols": ["S", "Mo", "Se"], "cell": [[3.1571, 0.0, 0.0], [-1.57855, 2.734129, 0.0], [0.0, 0.0, 17.374148]], "positions": [[-0.0, 1.822753, 7.0], [0.0, 0.0, 8.576602], [-0.0, 1.822753, 10.374148]]}, "relaxed": {"symbols": ["S", "Mo", "Se"], "cell": [[3.239897, 0.0, 0.0], [-1.619949, 2.805833, 0.0], [0.0, 0.0, 17.215508]], "positions": [[-0.0, 1.870555, 7.0], [-0.0, 0.0, 8.522285], [-0.0, 1.870555, 10.215508]]}}, "second": {"name": "PtSeTe", "formula": "PtTeSe", "structure_type": "octahedra, like CdI₂", "edges_against_the_facing_vacuum_eV": {"r2SCAN": {"valence": -4.976, "conduction": -3.849}, "HSE06": {"valence": -5.115, "conduction": -3.682}, "HSE06_with_spin_orbit_shift": {"valence": -4.844, "conduction": -3.713}}, "edges_in_this_cell's_zone": ["Γ", "0.82 Å⁻¹ from Γ"], "gap_eV": 1.131, "least_direct_gap_eV": 1.656, "vacuum_rise_from_far_to_facing_side_eV": -0.883, "before_relaxing": {"symbols": ["Se", "Pt", "Te"], "cell": [[3.6608, 0.0, 0.0], [-1.8304, 3.170346, 0.0], [0.0, 0.0, 17.188142]], "positions": [[-0.0, 2.113564, 7.0], [0.0, 0.0, 8.444454], [1.8304, 1.056782, 10.188142]]}, "relaxed": {"symbols": ["Se", "Pt", "Te"], "cell": [[3.832608, 0.0, 0.0], [-1.916304, 3.319136, 0.0], [0.0, 0.0, 16.727501]], "positions": [[-0.0, 2.212757, 7.0], [-0.0, 0.0, 8.309944], [1.916304, 1.106379, 9.727501]]}}, "alignment": "type II, with electrons in MoSeS and holes in PtSeTe, 0.60 eV apart", "barriers_from_first_into_second_eV": {"electron": 0.529, "hole": -1.336}, "stack": {"principal_strains": [[0.0123, 0.0123], [-0.0119, -0.0119]], "spacing_A": 3.524, "rigid_binding_meV_per_A2": 16.32, "rise_of_second_sheet_by_the_dipole_eV": -0.174, "before_relaxing": {"symbols": ["S", "Mo", "Se", "S", "Mo", "Se", "S", "Mo", "Se", "S", "Mo", "Se", "Se", "Pt", "Te", "Se", "Pt", "Te", "Se", "Pt", "Te"], "cell": [[6.559512, 0.0, 0.0], [-3.279756, 5.680704, 0.0], [0.0, 0.0, 23.435009]], "positions": [[0.0, 1.893568, 10.215508], [0.0, 0.0, 8.693223], [0.0, 1.893568, 7.0], [-1.639878, 4.733919, 10.215508], [-1.639878, 2.840352, 8.693223], [-1.639878, 4.733919, 7.0], [3.279756, 1.893568, 10.215508], [3.279756, 0.0, 8.693223], [3.279756, 1.893568, 7.0], [1.639878, 4.733919, 10.215508], [1.639878, 2.840352, 8.693223], [1.639878, 4.733919, 7.0], [1.403252, 2.063568, 16.435009], [0.31, 3.957136, 15.125065], [-0.783252, 2.063568, 13.707508], [4.683008, 0.17, 16.435009], [3.589756, 2.063568, 15.125065], [2.496504, 0.17, 13.707508], [-1.876504, 3.957136, 16.435009], [0.31, 0.17, 15.125065], [2.496504, 3.957135, 13.707508]]}, "relaxed": {"symbols": ["S", "Mo", "Se", "S", "Mo", "Se", "S", "Mo", "Se", "S", "Mo", "Se", "Se", "Pt", "Te", "Se", "Pt", "Te", "Se", "Pt", "Te"], "cell": [[6.559512, 0.0, 0.0], [-3.279756, 5.680704, 0.0], [0.0, 0.0, 23.488846]], "positions": [[0.006537, 1.892768, 10.182258], [-0.000315, -0.001105, 8.680658], [0.00049, 1.893336, 7.0], [-1.641887, 4.729881, 10.193376], [-1.638924, 2.839438, 8.681188], [-1.640303, 4.733527, 7.001203], [3.281144, 1.894294, 10.199047], [3.277512, 0.00083, 8.68121], [3.279974, 1.893768, 7.001714], [1.633778, 4.738299, 10.189269], [1.641719, 2.841613, 8.680271], [1.639509, 4.734307, 7.000736], [1.401959, 2.063973, 16.488846], [0.309453, 3.957443, 15.15671], [-0.792734, 2.064634, 13.718819], [4.685587, 0.168594, 16.488561], [3.588552, 2.063135, 15.163969], [2.499985, 0.174661, 13.71172], [-1.874144, 3.959243, 16.488309], [0.310044, 0.169566, 15.155204], [2.500599, 3.95056, 13.714029]]}}, "run_times": ["r²SCAN+rVV10 relaxation of a free sheet in VASP, on 10×10 k-points (3 atoms): 259 s on 16 vCPUs (AMD EPYC).", "r²SCAN and HSE06 bands of a free sheet in VASP, on 18×18 k-points (3 atoms): 279 s on 16 vCPUs (Intel Xeon).", "r²SCAN bands of a free sheet with spin–orbit coupling in VASP, on 36×36 k-points (3 atoms): 435 s on 16 vCPUs (Intel Xeon).", "r²SCAN+rVV10 relaxation of a free sheet in VASP, on 8×8 k-points (3 atoms): 278 s on 16 vCPUs (AMD EPYC).", "r²SCAN and HSE06 bands of a free sheet in VASP, on 12×12 k-points (3 atoms): 87 s on 16 vCPUs (Intel Xeon).", "r²SCAN bands of a free sheet with spin–orbit coupling in VASP, on 24×24 k-points (3 atoms): 518 s on 16 vCPUs (AMD EPYC).", "r²SCAN+rVV10 search for the stack's spacing in VASP, on 4×4 k-points (21 atoms): 607 s on 16 vCPUs (AMD EPYC).", "r²SCAN+rVV10 relaxation of the stack in VASP, on 4×4 k-points (21 atoms): 666 s on 16 vCPUs (Intel Xeon).", "r²SCAN+rVV10 energy and dipole of the stack in VASP, on 4×4 k-points (21 atoms): 316 s on 16 vCPUs (Intel Xeon).", "r²SCAN+rVV10 energy and dipole of the stack's lower sheet in VASP, on 4×4 k-points (12 atoms): 244 s on 16 vCPUs (Intel Xeon).", "r²SCAN+rVV10 energy and dipole of the stack's upper sheet in VASP, on 4×4 k-points (9 atoms): 111 s on 16 vCPUs (Intel Xeon)."]}